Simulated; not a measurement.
{"formula": "TmPtSb", "space_group": "F-43m", "property": "lattice thermal conductivity", "of": {"temperature_K": 600}, "method": {"name": "the phonons' Boltzmann equation with three-phonon, four-phonon and isotope scattering, and wave-like tunnelling between branches, on forces from r²SCAN", "program": "Our DFT code, phono3py 4.13 and FourPhonon 1.3, with our own scripts for the force constants", "known_error": "In our test of r²SCAN near 300 K on 44 crystals that are bonded in three dimensions, it lay typically 13% above single crystals' measured values and 50% above polycrystals', and one in ten was off by a factor of 2."}, "notes": ["The crystal is taken as perfectly ordered, and any mixing of its elements on one kind of site, as in a solid solution, would usually lower the conductivity, and greatly if their masses differ widely.", "The conductivity is a mean over directions, for the perfect lattice as it is at 0 K, whether or not that survives to this temperature.", "The force constants were fitted to the forces in 78 randomly displaced supercells, without the long-range forces of Born charges, for which the crystal's gap in r²SCAN is too narrow.", "The strongest bonds set the cubic forces' share, which says little of a loosely held atom.", "The carriers' medians are weighted by the heat that each mode carries, and that of the free path needn't be the product of the other two. These medians follow whichever modes still carry the heat, so more scattering can raise them.", "Branches are counted from the lowest at each wavevector.", "The phonons' mesh has 4,913 wavevectors, and a listed mode's share of the heat is that of all its equivalent wavevectors together. The modes nearest Γ also stand for the longer waves that the mesh misses, so their shares, and those of the lowest frequencies, depend on the mesh.", "Tunnelling between branches is in the conductivity, and is left out of the shares of the heat and of the medians.", "The 4f levels of Tm, which scatter phonons and hold heat in a real crystal, are left out.", "Wavevectors q are in the reciprocal axes of the conventional cell.", "Our tests of these vibrations against measurement had no crystal with a partly filled 4f shell in the core.", "The values leave out spin–orbit coupling.", "The remaining notes are on the crystal's structure and ground state.", "Tm is calculated as trivalent, with its 4f electrons held in the core, so their moment and levels are left out. Its PAW file is pslibrary's, regenerated with an added f projector that was set by agreement with VASP.", "Tm's empty 4f level may really lie below the conduction band, and narrow the gap.", "The ground state's band edges weren't searched for again with spin–orbit coupling, so its gap with that may be too wide. The ground state's two gaps alone don't show whether spin–orbit coupling has inverted the bands.", "With spin–orbit coupling a gap in r²SCAN is usually too narrow, unless the bands are inverted, so it needn't be nearer the real one than the gap without.", "The ground state's values with spin–orbit coupling are our DFT code's without it, plus the changes that VASP finds in r²SCAN, since our DFT code can't add it with our PAW files that hold 4f electrons in the core."], "caution": "The crystal's structure or ground state is in some doubt; see the notes after the results.", "values": {"conductivity_W_per_m_K": 3.4, "isotopically_pure_conductivity_W_per_m_K": 3.4, "conductivity_in_100_nm_grains_W_per_m_K": 2.6, "frequency_below_which_heat_is_carried_in_100_nm_grains_cm-1": {"50%": 66, "90%": 131}, "percent_of_heat_by_the_lowest_three_branches_in_100_nm_grains": 67, "lattice_thermal_diffusivity_mm2_per_s": 1.9, "isochoric_heat_capacity_MJ_per_m3_K": 1.79, "heat_carriers": {"median_free_path_nm": 15, "median_speed_km_per_s": 1.8, "median_lifetime_ps": 7.6, "percent_of_heat_capacity_that_carries_half_the_heat": 2.7}, "frequency_below_which_heat_is_carried_cm-1": {"50%": 56, "90%": 127}, "percent_of_heat_by_frequency_cm-1": {"0 to 20": 11, "20 to 40": 25, "40 to 60": 20, "60 to 80": 15, "80 to 100": 4, "100 to 120": 10, "120 to 140": 12, "over 140": 4}, "percent_of_heat_by_branch": {"1": 26, "2": 19, "3": 29, "4": 7, "5": 7, "6": 7, "7 to 9": 4}, "modes_that_carry_the_most_heat": [{"branch": 3, "at": "q = (2/17, 0, 0)", "equivalent_wavevectors": 6, "frequency_cm-1": 24, "speed_km_per_s": 3.9, "lifetime_ps": 77, "percent_of_heat": 4.3}, {"branch": 3, "at": "q = (3/17, 1/17, 1/17)", "equivalent_wavevectors": 24, "frequency_cm-1": 39, "speed_km_per_s": 3.7, "lifetime_ps": 20, "percent_of_heat": 3.2}, {"branch": 3, "at": "q = (1/17, 1/17, 1/17)", "equivalent_wavevectors": 8, "frequency_cm-1": 21, "speed_km_per_s": 4.0, "lifetime_ps": 33, "percent_of_heat": 2.9}, {"branch": 1, "at": "q = (1/17, 1/17, 1/17)", "equivalent_wavevectors": 8, "frequency_cm-1": 11, "speed_km_per_s": 2.1, "lifetime_ps": 120, "percent_of_heat": 2.8}, {"branch": 2, "at": "q = (1/17, 1/17, 1/17)", "equivalent_wavevectors": 8, "frequency_cm-1": 11, "speed_km_per_s": 2.1, "lifetime_ps": 120, "percent_of_heat": 2.8}, {"branch": 1, "at": "q = (2/17, 2/17, 0)", "equivalent_wavevectors": 12, "frequency_cm-1": 17, "speed_km_per_s": 2.0, "lifetime_ps": 84, "percent_of_heat": 2.1}, {"branch": 3, "at": "q = (2/17, 2/17, 0)", "equivalent_wavevectors": 12, "frequency_cm-1": 34, "speed_km_per_s": 3.8, "lifetime_ps": 20, "percent_of_heat": 1.9}, {"branch": 3, "at": "q = (5/17, 3/17, 1/17)", "equivalent_wavevectors": 48, "frequency_cm-1": 66, "speed_km_per_s": 3.0, "lifetime_ps": 8.3, "percent_of_heat": 1.4}], "heat_capacity_weighted_anharmonic_linewidth_percent_of_frequency": 1.7, "cubic_forces_at_classical_thermal_displacements_percent_of_harmonic": 22, "four_phonon_percent_of_heat_carrying_phonons_scattering": 14, "tunnelling_percent_of_conductivity": 2}, "structure": {"cell": {"a": 6.511}, "sites": [["Tm", "4a", 0, 0, 0], ["Pt", "4c", 0.25, 0.25, 0.25], ["Sb", "4b", 0.5, 0.5, 0.5]], "relaxed_in": "r²SCAN", "starting_structure": "a calculated one from the Materials Project"}, "ground_state": {"method": "r²SCAN", "program": "our DFT code", "energy_above_hull_meV_per_atom": 0, "magnetic_order_without_4f_moments": "none"}, "notes_on_the_results": {"notes": ["The conductivity would be 19% higher without four-phonon scattering, and 1% higher in the relaxation-time approximation.", "Our own correction for the longest sound waves, which phono3py's mesh samples poorly, gives 7% of the conductivity.", "The grains' walls are taken to scatter every phonon. The conductivity in grains includes 0.08 W/(m K) of tunnelling, which was calculated again with the walls' scattering added to the modes' widths.", "By the fitted force constants, the lowest optical mode at Γ is 131 cm⁻¹, with 59% of its kinetic energy on Pt, 25% on Sb and 16% on Tm; and the lowest mode of the waves that double the cell, at L, is 65 cm⁻¹, moving the atoms mostly across the wavevector, with 64% of its kinetic energy on Pt and 27% on Tm. A mode can be low because its atoms are heavy, so these shares needn't show which atom is held most loosely.", "A separate calculation of its harmonic spectrum, by frozen waves, found no imaginary mode at its own wavevectors.", "The remaining notes are on the crystal's structure and ground state.", "Without spin–orbit coupling, a narrow gap in r²SCAN of a compound of Sb, Te, Hg or Tl can be too wide as well as too narrow."]}, "run_times": {"this_property": ["Drawing of randomly displaced supercells: 1 s on 4 vCPUs (AMD EPYC).", "Our DFT code, r²SCAN single point, 76 runs: from 11 s (24 atoms, 3×3×3 k-mesh) to 62 s (30 atoms, 80 k-points) on 16 vCPUs (AMD EPYC), summing to 30 min.", "Our DFT code, r²SCAN single point, 6 runs (18 atoms, 36 k-points): 29 to 40 s each on 4 vCPUs (AMD EPYC), summing to 3.2 min.", "phono3py and FourPhonon, phonon Boltzmann transport with three-phonon scattering and randomly sampled four-phonon processes, after a fit of force constants to given forces (3 atoms, 4,913 three-phonon q-points): 81 s on 16 vCPUs (AMD EPYC).", "Together these used 8.4 vCPU-hours."]}}